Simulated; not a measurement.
{"formula": "Ag2Cr2TiS6", "space_group": "P-31m", "property": "refractive index and optical absorption", "method": {"name": "r²SCAN by independent particles, moved to HSE06's gap, without excitons, local fields, phonons or spin–orbit coupling", "program": "dft", "known_error": "We have no test on magnets, and in our tests on 54 other crystals with direct gaps over 1.2 eV, it missed the refractive index measured below the gap by 3% on average."}, "notes": ["In a magnet one shift for all transitions is crude, and those within an ion's own shell, which colour many such crystals, are missing.", "HSE06 can open a false gap in a magnetic chalcogenide, pnictide or intermetallic compound of V, Cr, Fe, Co or Ni that is really a metal, or make a real gap far too wide: in one of our tests three times the measured one.", "The onsets share the error of HSE06's gap. In our tests on 44 magnetic insulators of 3d metals, HSE06 missed the measured gap, mostly an edge of absorption, by 0.7 eV on average, and was usually too wide.", "The remaining notes are on the crystal's structure and ground state.", "r²SCAN can choose the wrong magnetic order, or give one to a crystal that really has none."], "caution": "The crystal's structure or ground state is in some doubt; see the notes after the results.", "structure": {"cell": {"a": 6.037, "c": 6.423}, "sites": [["Ag", "2c", "1/3", "2/3", 0], ["Cr", "2d", "1/3", "2/3", 0.5], ["Ti", "1b", 0, 0, 0.5], ["S", "6k", 0.3338, 0, 0.2886]], "relaxed_in": "r²SCAN", "starting_structure": "a calculated one from the Alexandria database"}, "values": {"refractive_index_at_long_wavelengths": 3.25, "electronic_permittivity": 10.6, "refractive_index_at_589_nm": 4.09, "refractive_index_at_589_nm_by_polarisation": {"across c": 4.36, "along c": 3.51}, "birefringence_at_long_wavelengths": 0.099, "birefringence_at_589_nm": 0.855, "abbe_number": null, "onset_of_direct_absorption_at_1_per_μm_eV": 1.77, "onset_above_band_gap_eV": 0.36, "onset_of_direct_absorption_at_10_per_μm_eV": 1.91, "direct_absorption_at_589_nm_per_μm": 33, "efficiency_of_an_ideal_solar_cell_0.5_μm_thick_by_direct_absorption_percent": 23.8}, "ground_state": {"method": "r²SCAN", "program": "dft", "energy_above_hull_meV_per_atom": 24, "magnetic_order": "antiferromagnetic"}, "notes_on_the_results": {"notes": ["Every transition is moved up by 0.72 eV, which makes the least direct gap 1.48 eV, as in HSE06. The band gap in HSE06 is 1.41 eV, and without phonons nothing is absorbed between the two.", "The transition across r²SCAN's least direct gap is weak: its Kane energy 2|p|²/m is 0.06 eV, as a mean over polarisations (0.00 across c and 0.16 along c). The first transition at that point whose mean Kane energy is 1 eV or more lies 1.35 eV higher.", "Some polarisation reaches 1 per μm at 1.60 eV, and at 1.79 eV all of them do, a spread of 0.19 eV. By axis, it is first reached at 1.79 eV across c and 1.60 eV along c.", "Up to 8 eV, the mean ε₂, smoothed by 0.1 eV, has peaks of 11 at 2.5 eV and 11 at 3.2 eV.", "Light of 589 nm lies above the direct gap, so the index there is the real part of a complex one, which we haven't tested and which can change fast with the wavelength. The mean index doesn't rise from 656 nm to 486, where it is 4.45 and 3.25, so it has no Abbe number.", "Sunlight (AM1.5G) offers 32.5 mA/cm² above the band gap of 1.41 eV, of which a film 500 nm thick on a mirror, with no reflection at its front, absorbs 23.4 by direct transitions. With only the radiative loss of a perfect absorber with that gap, a film's efficiency would be 23.8%.", "The remaining notes are on the crystal's structure and ground state.", "The crystal's relaxation began in space group C2/m with 11 atoms in the primitive cell, and ended within 0.03 Å of the higher symmetry of space group P-31m.", "Without a U, the gap in r²SCAN of a compound with moments on an open d shell can be several times too narrow."]}, "run_times": {"this_property": ["HSE06 single point with band energies (22 atoms, 24 k-points, bands at 3 k-points, spin-polarised): 83 s on 16 vCPUs (AMD EPYC).", "r²SCAN single point with independent-particle optics (22 atoms, 96 k-points, 24-point k-mesh for the optics, 224 bands, k·p interpolation between the k-points, spin-polarised): 73 s on 16 vCPUs (AMD EPYC).", "r²SCAN single point with independent-particle optics (22 atoms, 96 k-points, 1 k-point for the optics, 61 empty bands, spin-polarised): 33 s on 16 vCPUs (AMD EPYC).", "Together these used 50 vCPU-minutes."]}}